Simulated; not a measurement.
{"material": "amorphous Ca₀.₆Al₀.₄O₁.₂ on monolayer MoTe₂", "family": "amorphous insulators on monolayer channels", "design": {"channel": "MoTe2", "host": "Ca", "guest": "Al", "share": 0.4, "nitrogen": 0}, "what": "one periodic stack of amorphous Ca₀.₆Al₀.₄O₁.₂ and monolayer MoTe₂, with two interfaces", "formula": "Al30Ca45Mo12H8O94Te24", "method": "A stack is periodic, with one perfect trigonal prismatic sheet of 12 formula units between the two faces of a film of the insulator. The film was melted and quenched alone by the learned potential PET-MAD, with every mass set to 25 u, and four hydrogens on each face, which extra anions balance (two H₂O in an oxide). Restraints kept it within 21 Å, the anions apart, and each hydrogen on an anion near its face. That potential, with D3's dispersion, laid the sheet on the film and set the stack's height. Then r²SCAN+rVV10 relaxed its atoms for up to about eight steps at Γ, and r²SCAN at one other k-point lined up the sheet and the film's middle by the potentials at their atoms. The insulator's edges are medians over 6 cells of the glass alone, which PET-MAD quenched and r²SCAN relaxed. They are from PBE0 with 1/ε∞ of exact exchange, in one snapshot of PET-MAD's zero-point and 300 K vibrations. The sheet is cut from the 2H crystal, as r²SCAN+rVV10 relaxes that. Its edges are the free sheet's in HSE06, each moved as spin–orbit coupling moves r²SCAN's. The code is our DFT code, but for the crystal, the spin–orbit shifts and the glass's ε∞, which are VASP's.", "check_against_measurements": {"summary": "This method failed its check, against 20 barriers for holes by photoemission on MoS₂ and WS₂ of one or more layers. A change of insulator was 1.31 eV off (root mean square), where 0.5 was allowed and predicting no change gives 1.28. The values were 1.0 eV off, and the worst, one each of TiO₂ and ZnO, 2.5 eV. Three changes of channel on silica were 0.95 eV off, against 0.57. Six conduction edges by internal photoemission were from 0.4 eV too low to 1.4 eV too high. These figures are from before hydrogen was tethered to the anions in the melt. The channel's gap, which the barrier for electrons subtracts, is unchecked, as are the density, the permittivity and the bonds.", "properties": {}}, "caveats": ["The barriers rest on the dipoles of the film's faces, which the potential and the assumed amount of hydrogen set, and the standard errors leave that out. The potential feels no long-range field, and nothing keeps a film unpolarised. So a stack's barriers are for the film's middle, between faces whose own can differ by 2 eV. An insulator that is grown on a sheet may meet it quite differently, and its screening of the sheet's gap isn't included.", "A stack has a gap if r²SCAN gives it over 0.3 eV at its one k-point. The others are averaged in, and the mean is unsound if they are the majority.", "By our own rule, a cell is partly crystallised if its cations' strongest Bragg peak is over half a perfect crystal's. Glassy ones have 0.15 to 0.4 of it, and some lie between.", "The hybrid's gaps of these glasses can miss those of real films by about 2 eV either way. Silica's is 9.9 eV against a measured 8.9 (Afanas'ev and Stesmans, 2000).", "The quick quench leaves defects in some films, such as molecules of water, or silicon with under four anions."], "this_stack": {"electron_barrier_ev": 2.762, "hole_barrier_ev": 1.857, "r2scan_gap_at_one_k_point_ev": 1.417}, "mean_of_all_stacks": {"electron_barrier_ev": 2.699, "hole_barrier_ev": 1.922, "percent_with_a_gap": 100.0}, "partly_crystallised": false, "strongest_bragg_peak_of_the_cations": 0.148, "closest_pair_across_without_hydrogen": {"atoms": "Te–O", "angstrom": 3.03}, "hydrogens_on_no_anion": 0, "oxygens_with_two_or_more_hydrogens": 0, "quench_ps": 15.3, "structure_from_learned_potential": {"lattice_angstrom": [[12.271, 0.0, 0.0], [-6.135, 10.627, 0.0], [0.0, 0.0, 27.314]], "sites_fractional": [["Mo", 0.1609, 0.6598, 0.0689], ["Te", 0.8273, 0.3248, 0.0025], ["Te", 0.8258, 0.3246, 0.1345], ["Mo", 0.3276, 0.9921, 0.0691], ["Te", 0.9937, 0.659, 0.0034], ["Te", 0.9933, 0.6582, 0.1342], ["Mo", 0.1641, 0.1585, 0.0684], ["Te", 0.8278, 0.8233, 0.0028], ["Te", 0.8229, 0.8224, 0.1339], ["Mo", 0.3289, 0.4914, 0.0684], ["Te", 0.9933, 0.1581, 0.0046], ["Te", 0.9954, 0.155, 0.1322], ["Mo", 0.495, 0.8243, 0.0677], ["Te", 0.1596, 0.4911, 0.004], ["Te", 0.1615, 0.4921, 0.1337], ["Mo", 0.4946, 0.3252, 0.0688], ["Te", 0.16, 0.9905, 0.0037], ["Te", 0.1624, 0.9927, 0.135], ["Mo", 0.6595, 0.6562, 0.0678], ["Te", 0.3287, 0.3248, 0.002], ["Te", 0.3288, 0.3254, 0.1347], ["Mo", 0.8247, 0.9887, 0.0681], ["Te", 0.4941, 0.6569, 0.0015], ["Te", 0.495, 0.6583, 0.134], ["Mo", 0.6609, 0.1574, 0.0684], ["Te", 0.3267, 0.825, 0.0025], ["Te", 0.3296, 0.8259, 0.134], ["Mo", 0.8262, 0.4911, 0.0685], ["Te", 0.4938, 0.1582, 0.003], ["Te", 0.4946, 0.1581, 0.1347], ["Mo", 0.9938, 0.8259, 0.0695], ["Te", 0.6605, 0.4901, 0.0022], ["Te", 0.6599, 0.4916, 0.1346], ["Mo", 0.9926, 0.3248, 0.0691], ["Te", 0.6608, 0.9908, 0.0018], ["Te", 0.6598, 0.9902, 0.134], ["O", 0.2742, 0.3627, 0.5572], ["O", 0.5174, 0.7375, 0.3649], ["O", 0.9397, 0.2229, 0.2351], ["O", 0.768, 0.8209, 0.8926], ["O", 0.9349, 0.4189, 0.3563], ["O", 0.6256, 0.1858, 0.4676], ["Ca", 0.9198, 0.566, 0.6922], ["O", 0.9136, 0.7199, 0.4058], ["Al", 0.389, 0.9234, 0.3682], ["Ca", 0.1365, 0.1414, 0.3572], ["Al", 0.5613, 0.5024, 0.2793], ["O", 0.8499, 0.9575, 0.6929], ["O", 0.2564, 0.529, 0.8806], ["Al", 0.9283, 0.5097, 0.5618], ["Ca", 0.9112, 0.0482, 0.2811], ["Ca", 0.4979, 0.7118, 0.7522], ["Al", 0.7868, 0.2178, 0.5008], ["O", 0.8681, 0.2289, 0.4463], ["Ca", 0.8238, 0.0734, 0.6215], ["O", 0.9121, 0.641, 0.5413], ["O", 0.0545, 0.4681, 0.6879], ["Al", 0.7044, 0.6754, 0.8592], ["O", 0.4004, 0.4567, 0.3001], ["O", 0.0947, 0.4402, 0.2884], ["O", 0.2478, 0.7873, 0.3619], ["O", 0.1636, 0.4606, 0.3914], ["O", 0.2108, 0.3674, 0.8009], ["O", 0.2572, 0.6083, 0.7857], ["Ca", 0.8264, 0.7986, 0.756], ["O", 0.3669, 0.2883, 0.636], ["Ca", 0.5763, 0.3318, 0.8601], ["O", 0.5005, 0.108, 0.8758], ["Al", 0.3663, 0.4221, 0.6111], ["Al", 0.3626, 0.1791, 0.4048], ["Al", 0.4839, 0.8995, 0.6864], ["O", 0.6414, 0.3408, 0.683], ["O", 0.7858, 0.8327, 0.5948], ["Ca", 0.7527, 0.2522, 0.3863], ["Al", 0.6229, 0.3395, 0.461], ["O", 0.0885, 0.5522, 0.5727], ["Al", 0.6439, 0.0346, 0.3117], ["O", 0.4639, 0.8974, 0.4213], ["O", 0.6482, 0.7216, 0.6919], ["Ca", 0.4323, 0.1728, 0.6791], ["O", 0.9718, 0.2206, 0.734], ["Ca", 0.5454, 0.9935, 0.5736], ["Al", 0.298, 0.018, 0.5261], ["O", 0.6485, 0.6333, 0.2427], ["O", 0.3497, 0.1776, 0.5269], ["O", 0.9914, 0.205, 0.3471], ["O", 0.846, 0.7033, 0.8296], ["O", 0.7713, 0.4629, 0.264], ["Ca", 0.8664, 0.0676, 0.406], ["O", 0.4801, 0.9779, 0.3168], ["Ca", 0.2782, 0.7127, 0.529], ["Ca", 0.5125, 0.3045, 0.5743], ["Al", 0.6864, 0.366, 0.7454], ["Al", 0.2737, 0.8854, 0.6317], ["O", 0.6254, 0.7316, 0.8176], ["Ca", 0.1147, 0.6174, 0.3197], ["O", 0.3517, 0.2052, 0.3423], ["Ca", 0.3693, 0.3617, 0.4878], ["Al", 0.3511, 0.2956, 0.2915], ["O", 0.295, 0.5008, 0.6387], ["O", 0.7549, 0.0907, 0.5397], ["O", 0.6922, 0.1962, 0.3043], ["O", 0.192, 0.2095, 0.2758], ["O", 0.0479, 0.8974, 0.7417], ["O", 0.5313, 0.5264, 0.6086], ["Ca", 0.4108, 0.491, 0.8478], ["Ca", 0.5332, 0.0699, 0.7948], ["Ca", 0.8206, 0.5513, 0.3505], ["Ca", 0.669, 0.7757, 0.3048], ["Al", 0.1048, 0.0386, 0.4725], ["O", 0.1025, 0.9434, 0.3646], ["Ca", 0.77, 0.0481, 0.745], ["O", 0.2802, 0.9412, 0.7958], ["O", 0.755, 0.4264, 0.4234], ["O", 0.756, 0.1743, 0.8117], ["O", 0.8554, 0.9062, 0.3464], ["O", 0.5984, 0.9285, 0.6408], ["O", 0.9992, 0.6376, 0.7688], ["Al", 0.0525, 0.3692, 0.3478], ["O", 0.5976, 0.524, 0.8748], ["Al", 0.5621, 0.7087, 0.4889], ["O", 0.4978, 0.3378, 0.2615], ["Al", 0.5888, 0.8716, 0.4015], ["Ca", 0.9749, 0.9187, 0.8626], ["O", 0.6576, 0.8583, 0.4544], ["Al", 0.0393, 0.8503, 0.6805], ["Ca", 0.3055, 0.9358, 0.8769], ["Al", 0.2171, 0.1471, 0.8685], ["O", 0.3642, 0.2795, 0.8594], ["O", 0.3756, 0.7349, 0.6948], ["O", 0.3089, 0.9974, 0.25], ["O", 0.4863, 0.3134, 0.4297], ["O", 0.8478, 0.9688, 0.8087], ["Ca", 0.0215, 0.8559, 0.5671], ["O", 0.2403, 0.9601, 0.5844], ["Ca", 0.4812, 0.5339, 0.3783], ["O", 0.5465, 0.2639, 0.7762], ["Al", 0.789, 0.8187, 0.6582], ["O", 0.8267, 0.4551, 0.6145], ["Al", 0.7214, 0.3001, 0.6367], ["Al", 0.192, 0.0071, 0.7692], ["Ca", 0.8716, 0.349, 0.2711], ["Ca", 0.2435, 0.4704, 0.7233], ["O", 0.9601, 0.8983, 0.2458], ["O", 0.8125, 0.2358, 0.6597], ["O", 0.6822, 0.0227, 0.3742], ["Al", 0.8532, 0.3378, 0.8101], ["Ca", 0.1273, 0.7994, 0.4243], ["O", 0.7048, 0.9637, 0.2754], ["O", 0.633, 0.9658, 0.8579], ["O", 0.6446, 0.5619, 0.3355], ["Ca", 0.0126, 0.1979, 0.8134], ["O", 0.0065, 0.3863, 0.8284], ["O", 0.0345, 0.033, 0.5292], ["Ca", 0.1805, 0.1489, 0.5886], ["Ca", 0.1062, 0.3742, 0.5905], ["O", 0.3927, 0.9742, 0.6747], ["O", 0.2254, 0.1657, 0.435], ["O", 0.3341, 0.8026, 0.6012], ["O", 0.2659, 0.1265, 0.7255], ["O", 0.7909, 0.4324, 0.8313], ["Ca", 0.2035, 0.6262, 0.6433], ["O", 0.1657, 0.9369, 0.4865], ["Ca", 0.0583, 0.1061, 0.6937], ["Ca", 0.121, 0.8919, 0.2895], ["O", 0.558, 0.9408, 0.7442], ["Al", 0.4876, 0.0341, 0.4554], ["O", 0.8323, 0.3598, 0.7444], ["Ca", 0.158, 0.3482, 0.2392], ["Ca", 0.7195, 0.6153, 0.573], ["Al", 0.9447, 0.8693, 0.3857], ["O", 0.6265, 0.4264, 0.5121], ["Al", 0.8581, 0.5802, 0.7998], ["O", 0.0694, 0.9681, 0.6395], ["O", 0.7442, 0.5315, 0.7496], ["Al", 0.7128, 0.8846, 0.8465], ["Ca", 0.0028, 0.4534, 0.4462], ["O", 0.4085, 0.9733, 0.5094], ["O", 0.4862, 0.7456, 0.5356], ["O", 0.1445, 0.0889, 0.8105], ["O", 0.8766, 0.7367, 0.6721], ["O", 0.037, 0.1933, 0.6251], ["Al", 0.1697, 0.479, 0.824], ["O", 0.873, 0.3764, 0.5211], ["O", 0.3974, 0.0536, 0.4067], ["Ca", 0.7985, 0.6087, 0.4706], ["Ca", 0.8463, 0.6683, 0.2387], ["O", 0.9659, 0.9714, 0.4368], ["Ca", 0.8098, 0.9248, 0.517], ["O", 0.1328, 0.7778, 0.6668], ["Ca", 0.313, 0.6494, 0.4134], ["Ca", 0.3458, 0.29, 0.7748], ["Ca", 0.2049, 0.7452, 0.7546], ["O", 0.6983, 0.7011, 0.5049], ["Al", 0.9302, 0.3208, 0.7043], ["O", 0.0823, 0.1588, 0.8885], ["O", 0.4371, 0.494, 0.7485], ["Ca", 0.5052, 0.7162, 0.6184], ["O", 0.183, 0.003, 0.8945], ["O", 0.9901, 0.6829, 0.2943], ["O", 0.1635, 0.6532, 0.4588], ["O", 0.445, 0.5761, 0.4555], ["Ca", 0.4882, 0.1545, 0.2841], ["Ca", 0.5824, 0.5166, 0.6939], ["O", 0.5908, 0.1917, 0.6028], ["H", 0.8812, 0.1746, 0.2096], ["H", 0.9935, 0.9328, 0.214], ["H", 0.3401, 0.9418, 0.2415], ["H", 0.6842, 0.4036, 0.2565], ["H", 0.0723, 0.1813, 0.9212], ["H", 0.2132, 0.4971, 0.9111], ["H", 0.691, 0.0549, 0.8461], ["H", 0.5604, 0.0889, 0.8908]]}, "structure_after_r2scan": {"lattice_angstrom": [[12.271, 0.0, 0.0], [-6.135, 10.627, 0.0], [0.0, 0.0, 27.314]], "sites_fractional": [["Mo", 0.1137, 0.5985, 0.0659], ["Te", 0.7783, 0.2606, 0.9997], ["Te", 0.7788, 0.2605, 0.1322], ["Mo", 0.2788, 0.9273, 0.0672], ["Te", 0.9448, 0.5961, 0.0008], ["Te", 0.9458, 0.5942, 0.1325], ["Mo", 0.1144, 0.0943, 0.0656], ["Te", 0.7782, 0.7574, 0.0007], ["Te", 0.776, 0.7592, 0.1333], ["Mo", 0.2814, 0.4284, 0.0656], ["Te", 0.9434, 0.091, 0.001], ["Te", 0.946, 0.0917, 0.1305], ["Mo", 0.4453, 0.7607, 0.0661], ["Te", 0.1121, 0.4284, 0.001], ["Te", 0.1127, 0.4294, 0.1294], ["Mo", 0.4468, 0.2616, 0.0665], ["Te", 0.1094, 0.9241, 0.0011], ["Te", 0.1134, 0.9293, 0.1326], ["Mo", 0.6121, 0.5927, 0.0668], ["Te", 0.2812, 0.2612, 0.0001], ["Te", 0.2796, 0.2616, 0.132], ["Mo", 0.7765, 0.9234, 0.066], ["Te", 0.448, 0.5949, 1.0], ["Te", 0.446, 0.5941, 0.1327], ["Mo", 0.6137, 0.0937, 0.0662], ["Te", 0.2801, 0.7636, 0.0], ["Te", 0.2802, 0.762, 0.1328], ["Mo", 0.779, 0.4268, 0.0665], ["Te", 0.4453, 0.0933, 0.0015], ["Te", 0.4479, 0.0953, 0.1325], ["Mo", 0.9439, 0.7607, 0.0678], ["Te", 0.6131, 0.4271, 0.0003], ["Te", 0.6125, 0.4272, 0.1328], ["Mo", 0.9435, 0.2596, 0.0658], ["Te", 0.6122, 0.9264, 0.9998], ["Te", 0.612, 0.9266, 0.1325], ["O", 0.2902, 0.3768, 0.5578], ["O", 0.5266, 0.7393, 0.3657], ["O", 0.9202, 0.2066, 0.2345], ["O", 0.7899, 0.8505, 0.8931], ["O", 0.93, 0.4155, 0.3542], ["O", 0.6298, 0.1908, 0.4678], ["Ca", 0.9375, 0.5879, 0.6926], ["O", 0.9174, 0.7251, 0.4084], ["Al", 0.3895, 0.9283, 0.3674], ["Ca", 0.1407, 0.1456, 0.3585], ["Al", 0.5664, 0.5036, 0.2792], ["O", 0.8643, 0.9782, 0.6923], ["O", 0.2713, 0.5489, 0.8821], ["Al", 0.9421, 0.5222, 0.5626], ["Ca", 0.9066, 0.0408, 0.2858], ["Ca", 0.5148, 0.7361, 0.753], ["Al", 0.7958, 0.2284, 0.5017], ["O", 0.8732, 0.2372, 0.4464], ["Ca", 0.8375, 0.091, 0.6213], ["O", 0.9226, 0.6525, 0.5433], ["O", 0.0705, 0.489, 0.6888], ["Al", 0.7248, 0.7035, 0.8603], ["O", 0.4243, 0.4668, 0.3137], ["O", 0.0864, 0.4308, 0.285], ["O", 0.2434, 0.8009, 0.3567], ["O", 0.1593, 0.4676, 0.3864], ["O", 0.2237, 0.3897, 0.8006], ["O", 0.277, 0.633, 0.7878], ["Ca", 0.8425, 0.8235, 0.757], ["O", 0.3784, 0.3005, 0.6365], ["Ca", 0.594, 0.3618, 0.8594], ["O", 0.5246, 0.1439, 0.8765], ["Al", 0.3796, 0.436, 0.6125], ["Al", 0.3704, 0.1865, 0.4053], ["Al", 0.4974, 0.9185, 0.6864], ["O", 0.655, 0.3584, 0.6823], ["O", 0.802, 0.8461, 0.595], ["Ca", 0.7522, 0.2547, 0.3865], ["Al", 0.6284, 0.3447, 0.4622], ["O", 0.1033, 0.5669, 0.5717], ["Al", 0.6434, 0.041, 0.311], ["O", 0.4642, 0.8981, 0.4195], ["O", 0.6625, 0.742, 0.6924], ["Ca", 0.4444, 0.1913, 0.6838], ["O", 0.9883, 0.2423, 0.7342], ["Ca", 0.5566, 0.0088, 0.574], ["Al", 0.3065, 0.0267, 0.5251], ["O", 0.6359, 0.6321, 0.2402], ["O", 0.3643, 0.1876, 0.5257], ["O", 0.9889, 0.2013, 0.3479], ["O", 0.8644, 0.7283, 0.83], ["O", 0.772, 0.4552, 0.2392], ["Ca", 0.8644, 0.07, 0.4083], ["O", 0.4795, 0.9804, 0.3155], ["Ca", 0.2915, 0.7311, 0.5274], ["Ca", 0.5225, 0.3141, 0.5759], ["Al", 0.702, 0.387, 0.7444], ["Al", 0.286, 0.9028, 0.6314], ["O", 0.6456, 0.7594, 0.8183], ["Ca", 0.1246, 0.6131, 0.3196], ["O", 0.3557, 0.2048, 0.3425], ["Ca", 0.3818, 0.371, 0.4885], ["Al", 0.356, 0.3075, 0.2963], ["O", 0.308, 0.5156, 0.6395], ["O", 0.7649, 0.1003, 0.5396], ["O", 0.6892, 0.2018, 0.3039], ["O", 0.1985, 0.2276, 0.2799], ["O", 0.0632, 0.92, 0.744], ["O", 0.544, 0.5421, 0.6111], ["Ca", 0.4327, 0.5241, 0.8462], ["Ca", 0.5554, 0.0953, 0.7966], ["Ca", 0.8411, 0.5569, 0.3561], ["Ca", 0.6581, 0.7772, 0.3004], ["Al", 0.1108, 0.0448, 0.4723], ["O", 0.0945, 0.9454, 0.3626], ["Ca", 0.7857, 0.0716, 0.7433], ["O", 0.2944, 0.9657, 0.7988], ["O", 0.7634, 0.4329, 0.426], ["O", 0.7768, 0.1994, 0.8112], ["O", 0.8393, 0.8976, 0.3496], ["O", 0.611, 0.9443, 0.641], ["O", 0.0161, 0.6599, 0.7693], ["Al", 0.0463, 0.3645, 0.3454], ["O", 0.6163, 0.5533, 0.8763], ["Al", 0.5706, 0.7176, 0.4897], ["O", 0.4914, 0.3411, 0.2598], ["Al", 0.5932, 0.876, 0.4008], ["Ca", 0.9948, 0.948, 0.8639], ["O", 0.6628, 0.8676, 0.4545], ["Al", 0.0557, 0.8718, 0.6828], ["Ca", 0.3274, 0.9753, 0.8796], ["Al", 0.2344, 0.1803, 0.8721], ["O", 0.3815, 0.3108, 0.8603], ["O", 0.3895, 0.7531, 0.6952], ["O", 0.3071, 0.9919, 0.2496], ["O", 0.4966, 0.3244, 0.4279], ["O", 0.866, 0.9952, 0.8085], ["Ca", 0.0278, 0.8687, 0.5705], ["O", 0.2481, 0.9729, 0.5836], ["Ca", 0.5321, 0.5507, 0.3838], ["O", 0.5627, 0.2851, 0.7757], ["Al", 0.8033, 0.8372, 0.6587], ["O", 0.8455, 0.4701, 0.6163], ["Al", 0.7364, 0.3156, 0.6373], ["Al", 0.206, 0.0305, 0.772], ["Ca", 0.8665, 0.3514, 0.2683], ["Ca", 0.2594, 0.4959, 0.7242], ["O", 0.9578, 0.892, 0.2506], ["O", 0.8248, 0.2499, 0.6623], ["O", 0.683, 0.0283, 0.3735], ["Al", 0.8702, 0.3634, 0.8104], ["Ca", 0.1329, 0.8051, 0.4242], ["O", 0.7029, 0.9688, 0.2742], ["O", 0.6518, 0.9931, 0.8585], ["O", 0.6797, 0.571, 0.3273], ["Ca", 0.024, 0.222, 0.814], ["O", 0.0227, 0.4123, 0.8298], ["O", 0.0446, 0.0424, 0.5294], ["Ca", 0.1929, 0.1616, 0.5884], ["Ca", 0.1239, 0.3916, 0.5895], ["O", 0.4061, 0.9933, 0.6739], ["O", 0.2329, 0.1721, 0.4352], ["O", 0.3465, 0.8196, 0.6009], ["O", 0.2781, 0.1493, 0.7283], ["O", 0.8078, 0.4573, 0.832], ["Ca", 0.2165, 0.6435, 0.6427], ["O", 0.1746, 0.9455, 0.4853], ["Ca", 0.0737, 0.1284, 0.6936], ["Ca", 0.1244, 0.8794, 0.2927], ["O", 0.5723, 0.9631, 0.7442], ["Al", 0.4928, 0.0368, 0.4548], ["O", 0.8492, 0.3836, 0.7445], ["Ca", 0.1312, 0.3253, 0.2354], ["Ca", 0.7289, 0.6288, 0.5744], ["Al", 0.9404, 0.8713, 0.3867], ["O", 0.6305, 0.4341, 0.5123], ["Al", 0.8747, 0.6042, 0.7999], ["O", 0.0864, 0.9887, 0.6415], ["O", 0.7597, 0.5524, 0.7499], ["Al", 0.7325, 0.9125, 0.847], ["Ca", 0.0099, 0.4592, 0.4455], ["O", 0.414, 0.9764, 0.509], ["O", 0.4939, 0.7525, 0.5363], ["O", 0.1605, 0.1111, 0.8148], ["O", 0.8931, 0.7583, 0.6739], ["O", 0.0506, 0.2105, 0.6239], ["Al", 0.186, 0.5021, 0.8251], ["O", 0.8834, 0.3876, 0.5217], ["O", 0.4027, 0.0592, 0.4072], ["Ca", 0.8083, 0.6138, 0.4741], ["Ca", 0.8357, 0.6638, 0.2479], ["O", 0.9706, 0.9789, 0.4371], ["Ca", 0.8186, 0.9345, 0.5176], ["O", 0.1472, 0.7972, 0.6681], ["Ca", 0.3235, 0.6416, 0.4125], ["Ca", 0.3561, 0.3136, 0.7769], ["Ca", 0.2223, 0.7689, 0.7567], ["O", 0.7077, 0.7104, 0.5048], ["Al", 0.9458, 0.3419, 0.7049], ["O", 0.0973, 0.1914, 0.8897], ["O", 0.4543, 0.5188, 0.7514], ["Ca", 0.515, 0.7301, 0.6195], ["O", 0.2062, 0.042, 0.9017], ["O", 0.9895, 0.6683, 0.296], ["O", 0.1753, 0.6597, 0.4564], ["O", 0.4571, 0.5826, 0.4555], ["Ca", 0.4835, 0.1583, 0.2829], ["Ca", 0.5974, 0.5379, 0.696], ["O", 0.6111, 0.2082, 0.6011], ["H", 0.843, 0.1418, 0.2201], ["H", 0.9911, 0.9247, 0.2184], ["H", 0.3441, 0.9385, 0.2503], ["H", 0.6831, 0.4028, 0.2327], ["H", 0.0861, 0.2147, 0.922], ["H", 0.2256, 0.507, 0.9112], ["H", 0.7113, 0.082, 0.847], ["H", 0.5843, 0.1267, 0.8928]]}, "definitions": "The barrier for holes is the channel's valence edge less the insulator's, and that for electrons is the insulator's conduction edge less the channel's. By our own rule, the glass's valence edge passes over one filled level for every 20 anions, which in oxides usually puts it 0.2 to 0.7 eV under the highest, and with nitrogen can put it further. Its conduction edge passes over up to as many empty levels that are spread over fewer than ten atoms.", "run_times": ["r²SCAN and HSE06 on the channel in our DFT code, 2 runs (3 to 12 atoms): 17 to 235 s each on 16 vCPUs (AMD EPYC, Intel Xeon).", "melt, quench and vibrations of the glass with PET-MAD, 6 runs (121 atoms): 2,445 to 3,901 s each on 4 vCPUs (AMD EPYC).", "r²SCAN relaxation of the glass in our DFT code, 6 runs (121 atoms): 90 to 848 s each on 16 vCPUs (AMD EPYC).", "levels of the glass in our DFT code, once with HSE06 and twice with dielectric-dependent PBE0, 6 runs (121 atoms): 281 to 535 s each on 16 vCPUs (AMD EPYC, Intel Xeon).", "melt and quench of the film with PET-MAD, 16 runs (177 atoms): 2,945 to 3,987 s each on 4 vCPUs (AMD EPYC).", "relaxation of the sheet on the film with PET-MAD and D3, 16 runs (213 atoms): 524 to 851 s each on 4 vCPUs (AMD EPYC, Intel Xeon).", "r²SCAN+rVV10 relaxation of the stack in our DFT code, 15 runs (213 atoms): 108 to 261 s each on 16 vCPUs (AMD EPYC, Intel Xeon).", "r²SCAN+rVV10 relaxation of the stack in our DFT code, with no result as it stopped with an error, 2 runs: 230 to 314 s each on 16 vCPUs (AMD EPYC)."]}